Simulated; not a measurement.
{"formula": "ZrMnIr2", "space_group": "P4/mmm", "property": "Bader charges", "method": {"name": "r²SCAN, with Bader's analysis of the density", "program": "our DFT code", "known_error": "In our tests on over 100 crystals, our DFT code's and VASP's mean charges of an element differed by 0.01 e in the median, and by about 0.3 e at most, in perchlorates, where our DFT code's match a calculation with all the electrons."}, "notes": ["A Bader charge is not an oxidation state: in a salt it's usually smaller, and in an alloy it also counts how the atoms share the space.", "Our own script averages the atoms' charges, and gives any maximum of the density on a bond between two like atoms of a non-metal or metalloid to those atoms.", "Electrons between the atoms, as in an electride, count as an atom's unless the density has a maximum there.", "The values leave out spin–orbit coupling.", "The remaining notes are on the crystal's structure and ground state.", "r²SCAN can give a metal moments that are too large, or that the real one lacks, and can choose the wrong order."], "values": {"mean_charges_e": {"Zr": 1.78, "Mn": 0.81, "Ir": -1.3}, "mean_basin_volumes_Å3": {"Zr": 11.6, "Mn": 10.8, "Ir": 20.4}}, "structure": {"cell": {"a": 4.192, "c": 3.596}, "sites": [["Zr", "1a", 0, 0, 0], ["Mn", "1c", 0.5, 0.5, 0], ["Ir", "2e", 0, 0.5, 0.5]], "relaxed_in": "r²SCAN", "starting_structure": "a calculated one from the Alexandria database"}, "ground_state": {"method": "r²SCAN", "program": "our DFT code", "energy_above_hull_meV_per_atom": 0, "magnetic_order": "antiferromagnetic"}, "run_times": {"this_property": ["Our DFT code, r²SCAN single point with Bader charges (8 atoms, 700 k-points, spin-polarised): 37 s on 16 vCPUs (AMD EPYC)."]}}